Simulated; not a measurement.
{"conductor": "CoSi2 (fluorite)", "boundary": "Σ9 (221)[1-10] symmetric tilt boundary", "disorientation_deg": 38.9, "guest": "Ru in place of Si", "series": ["The resistance that guests add to the Σ9 (221)[1-10] symmetric tilt boundary of CoSi2 (fluorite)", "The resistance that Ru adds to conductors' grain boundaries"], "method": "Landauer transmission at zero bias between two semi-infinite perfect crystals, from plane-wave PAW DFT in our DFT code, in r²SCAN, PBEsol and LAK (the meta-GGA of Lebeda, Aschebrock and Kümmel), all on one structure. The junction's potential comes from a slab of 166 atoms, with about 15 Å or more of each crystal, k-points that span 38 Å or more, a Gaussian smearing of 0.1 eV and no search for lower electronic states. Each crystal's potential comes from a bulk run of its own. The plane waves fade out smoothly around 510 eV in r²SCAN, 390 eV in PBEsol and 570 eV in LAK. The conductance per area, G, is averaged over the electrons' energies at 300 K, with the atoms at rest, and is summed over 524 inequivalent k-points in r²SCAN, which the program refined. With G₁ and G₂ the perfect crystals' ballistic conductances, the specific resistance is 1/G − (1/G₁ + 1/G₂)/2, a formula that takes the arriving electrons' directions to be randomised. 1 fΩ m² is 10⁻¹⁵ Ω m². Those sizes and methods are of the cell with 2.36 guests per nm². The clean boundary has the same cutoffs, in its own repeat.", "structure_found_by": "The clean boundary is flat, ordered and at 0 K. 718 trials on interatomic potentials, ranked by the learned potential PET-MAD, proposed its forms, at the crystal's own composition. r²SCAN relaxed the best in a periodic bicrystal, whose boundaries are about 12 Å apart, and this is the lowest that ended soundly, or the simplest that ties with it. It was then set between two perfect crystals at r²SCAN's lattice, which were held at the offset of that bicrystal's grains, and r²SCAN relaxed the 19 Å between them again, in a slab with about 7 Å or more of each. At 0.79 guests per nm², a learned potential proposed the guest's sites, r²SCAN relaxed 6 of them, and the lowest sound one was taken. Each denser cell starts from that site in a smaller repeat, with no new search, so it needn't be the lowest form at its coverage, and whether it would form wasn't calculated. Every cell was relaxed as a bicrystal with guests at one of its two boundaries, whose grains could part and slide, and then between perfect crystals as the clean one was. The guests are an ordered array, and not a random one. The dilute guest had no moment over 0.1 μB, so no cell has spin.", "tests": "On 15 ordered grain boundaries in 11 conductors, 25 Å of each crystal in the slab changed the resistance by at most 0.5%. Relaxing a region about 10 Å thicker around each of those boundaries changed its resistance by at most 2%. As a second code, SIESTA with TBtrans repeated 200 of our smaller ordered boundaries in PBEsol, on the same structures and by the same formula. Of those, 95 had a guest, and 183 were drawn at random. It gave no result on 2 more. Our DFT code's whole resistance differed from SIESTA's by a median 1.3%, and by at most 20%. In seven null tests, in which the guest was the host's own atom in a shaken supercell, the resistance came within 1.5% of the clean boundary's, and our margin for a real change is twice that. Without the refined run, what the guests add in the main method moved by a median 0.2% of the clean boundary's resistance, and by at most 3%, in 51 cells of 19 cases. A null test at copper's coherent twin was then 3.6% off, so without that run the margin is 7% at a boundary that reflects under a tenth.", "lab_check": "We found no usable measurement of what a known amount of an impurity adds to a boundary's resistance. On elemental metals' clean boundaries this method missed its lab check, as in earlier studies, since real polycrystals resisted up to several times as much.", "the_dilute_site": {"about": "In r²SCAN, PBEsol and RPBE, on r²SCAN's structures, scaled to each method's lattice, at a fixed length and at 0 K. A negative energy favours the boundary over the guest's lowest such site in the bulk. In 20 tests, twice the area moved such an energy by about 0.04 eV on average (3 to 6% of the mean size), and by 0.2 eV at most. The lab check above isn't of these energies.", "sort": "in place of Si", "distance_from_the_boundary's_plane_A": 0.84, "segregation_energy_eV": {"r²SCAN": -1.21, "PBEsol": -1.41, "RPBE": -1.26}}, "by_coverage": [{"guests_per_nm2": 0.79, "guests'_spacing_along_their_rows_and_between_those_A": [11.3, 11.2], "doubts": ["Some of these results are doubtful; see the notes after them."], "results": {"r²SCAN": {"specific_resistance_fOhm_m2": 3.04, "conductance_per_fOhm_m2": 0.2343, "perfect_crystal's_ballistic_conductance_per_fOhm_m2": 0.812, "percent_of_channels_reflected": 71.2, "program's_estimate_of_the_k_sum's_error_in_the_conductance_percent": 0.6}, "PBEsol": {"specific_resistance_fOhm_m2": 2.87, "conductance_per_fOhm_m2": 0.2443, "perfect_crystal's_ballistic_conductance_per_fOhm_m2": 0.819, "percent_of_channels_reflected": 70.2, "program's_estimate_of_the_k_sum's_error_in_the_conductance_percent": 0.9}, "LAK": {"specific_resistance_fOhm_m2": 3.15, "conductance_per_fOhm_m2": 0.228, "perfect_crystal's_ballistic_conductance_per_fOhm_m2": 0.806, "percent_of_channels_reflected": 71.7, "program's_estimate_of_the_k_sum's_error_in_the_conductance_percent": 0.5}}, "clean_boundary's_specific_resistance_fOhm_m2": {"r²SCAN": 1.98, "PBEsol": 1.9, "LAK": 2.05}, "added_resistance_fOhm_m2": {"r²SCAN": 1.06, "PBEsol": 0.98, "LAK": 1.09}, "added_as_percent_of_the_clean": {"r²SCAN": 53, "PBEsol": 52, "LAK": 53}, "agreement": "All 3 methods with a value have it raise the resistance, by 52% to 53%.", "in_r²SCAN": {"guest's_neighbours_within_1.25_times_its_shortest_bonds_A": {"Si": [2.36, 2.4, 2.5, 2.53, 2.58, 2.61, 2.82, 2.94], "Co": [2.64, 2.69, 2.76, 2.78, 2.84, 2.85, 2.9]}, "widening_over_the_clean_boundary_A": -0.02, "grains'_slide_from_the_start_A": 0.11, "largest_change_in_a_distance_under_3.5_A_from_the_start_A": 0.06, "guest's_Bader_charge_e": -0.47}, "notes_on_the_results": {"doubts": ["In r²SCAN and PBEsol and LAK this cell or the clean one lacks the second, refined self-consistent run, so their difference is less sure."]}}, {"guests_per_nm2": 2.36, "guests'_spacing_along_their_rows_and_between_those_A": [3.8, 11.3], "doubts": ["Some of these results are doubtful; see the notes after them."], "results": {"r²SCAN": {"specific_resistance_fOhm_m2": 2.8, "conductance_per_fOhm_m2": 0.2478, "perfect_crystal's_ballistic_conductance_per_fOhm_m2": 0.812, "percent_of_channels_reflected": 69.5, "program's_estimate_of_the_k_sum's_error_in_the_conductance_percent": 0.7}, "PBEsol": {"specific_resistance_fOhm_m2": 2.6, "conductance_per_fOhm_m2": 0.2619, "perfect_crystal's_ballistic_conductance_per_fOhm_m2": 0.82, "percent_of_channels_reflected": 68.0, "program's_estimate_of_the_k_sum's_error_in_the_conductance_percent": 0.7}, "LAK": {"specific_resistance_fOhm_m2": 2.95, "conductance_per_fOhm_m2": 0.2388, "perfect_crystal's_ballistic_conductance_per_fOhm_m2": 0.806, "percent_of_channels_reflected": 70.4, "program's_estimate_of_the_k_sum's_error_in_the_conductance_percent": 0.7}}, "clean_boundary's_specific_resistance_fOhm_m2": {"r²SCAN": 1.98, "PBEsol": 1.9, "LAK": 2.05}, "added_resistance_fOhm_m2": {"r²SCAN": 0.82, "PBEsol": 0.7, "LAK": 0.89}, "added_as_percent_of_the_clean": {"r²SCAN": 41, "PBEsol": 37, "LAK": 43}, "agreement": "All 3 methods with a value have it raise the resistance, by 37% to 43%.", "in_r²SCAN": {"guest's_neighbours_within_1.25_times_its_shortest_bonds_A": {"Si": [2.42, 2.42, 2.44, 2.48, 2.48, 2.66, 2.68], "Co": [2.61, 2.73, 2.81, 2.81, 2.82, 2.84, 2.84]}, "widening_over_the_clean_boundary_A": -0.1, "grains'_slide_from_the_start_A": 0.01, "largest_change_in_a_distance_under_3.5_A_from_the_start_A": 0.6, "guest's_Bader_charge_e": -0.58}, "notes_on_the_results": {"doubts": ["In r²SCAN and PBEsol and LAK this cell or the clean one lacks the second, refined self-consistent run, so their difference is less sure."]}}], "the_boundary": {"about": "In r²SCAN, for the clean boundary in the periodic bicrystal. A bond joins unlike atoms within 2.88 Å. An atom is disturbed if its neighbours lie, as a root mean square, over a tenth of the shortest bond from their places in either grain.", "lattice_constants_A": [5.316, 5.316, 5.316], "energy_J_m2": 0.974, "excess_volume_A3_per_A2": 0.09, "repeat's_area_A2": 42.4, "the_boundary's_plane_is": "a glide plane", "disturbed_atoms_per_nm2": 51.9, "net_bonds_missing_per_nm2": 9.4, "shortest_distances_A": {"bicrystal": {"Co–Co": 2.78, "Co–Si": 2.17, "Si–Si": 2.36}, "bulk": {"Co–Co": 3.76, "Co–Si": 2.3, "Si–Si": 2.66}}}, "structure_at_2.36_guests_per_nm2": {"guest's_place_among_the_atoms_between_counted_from_0": 35, "repeat_in_the_plane_A": [[3.7587, 0.0, 0.0], [0.0, 11.276, 0.0]], "lower_crystal": {"fills_the_heights_below_A": 2.916, "vectors_A": [[-3.7587, 0.0, 0.0], [0.0, -11.276, 0.0], [1.8793, 3.1322, 0.8859]], "atoms_A": [["Co", 1.04, 1.919, -0.406], ["Si", 1.04, 1.293, 1.808], ["Si", 1.04, 0.04, 6.238]]}, "atoms_between_A": [["Co", 1.04, 3.175, 3.137], ["Si", 2.919, 1.927, 3.57], ["Si", 1.04, 7.544, 3.585], ["Co", 2.92, 6.291, 4.04], ["Si", 1.04, 5.036, 4.502], ["Si", 2.92, 10.698, 4.467], ["Co", 1.04, 9.44, 4.881], ["Si", 2.92, 8.179, 5.346], ["Si", 1.04, 2.558, 5.356], ["Co", 2.92, 1.319, 5.783], ["Si", 1.041, 0.061, 6.198], ["Si", 2.92, 5.663, 6.26], ["Co", 1.041, 4.391, 6.746], ["Si", 1.041, 8.804, 7.059], ["Si", 2.92, 3.132, 7.208], ["Co", 2.92, 7.577, 7.585], ["Si", 2.92, 0.683, 7.985], ["Si", 1.041, 6.297, 8.0], ["Co", 1.041, 10.689, 8.374], ["Si", 2.92, 9.458, 8.846], ["Si", 1.041, 3.744, 8.95], ["Co", 2.921, 2.438, 9.523], ["Si", 2.921, 6.994, 9.743], ["Si", 1.041, 1.191, 9.923], ["Co", 1.041, 5.759, 10.237], ["Si", 1.041, 10.03, 10.436], ["Si", 2.921, 4.454, 10.449], ["Si", 1.041, 7.696, 11.333], ["Co", 2.921, 9.078, 11.357], ["Si", 2.921, 1.673, 11.726], ["Co", 1.042, 0.133, 12.111], ["Si", 2.922, 4.98, 12.682], ["Co", 1.042, 6.232, 13.011], ["Si", 2.922, 7.396, 13.331], ["Si", 2.922, 10.547, 13.372], ["Ru", 1.042, 8.925, 13.444], ["Si", 1.042, 1.908, 13.51], ["Co", 2.922, 3.049, 13.769], ["Si", 1.043, 4.327, 14.267], ["Co", 1.042, 11.243, 14.636], ["Si", 1.043, 6.875, 15.177], ["Si", 2.922, 1.225, 15.203], ["Co", 2.922, 8.201, 15.446], ["Si", 2.922, 3.756, 16.008], ["Si", 1.043, 9.442, 16.05], ["Co", 1.043, 5.016, 16.458], ["Si", 1.043, 0.631, 16.872], ["Si", 2.922, 6.317, 16.864], ["Co", 2.922, 1.893, 17.353], ["Si", 2.922, 8.808, 17.722], ["Si", 1.043, 3.144, 17.8], ["Co", 1.043, 10.05, 18.237], ["Si", 2.922, 0.021, 18.682], ["Si", 1.043, 5.668, 18.659], ["Co", 2.922, 6.94, 19.069], ["Si", 1.043, 8.172, 19.549], ["Si", 2.922, 2.538, 19.561], ["Co", 1.043, 3.801, 20.001], ["Si", 2.922, 5.056, 20.421], ["Si", 1.043, 10.68, 20.449], ["Co", 2.922, 0.655, 20.885], ["Si", 1.043, 1.91, 21.316], ["Si", 2.923, 7.541, 21.309], ["Co", 1.043, 8.79, 21.764]], "upper_crystal": {"fills_the_heights_above_A": 21.985, "vectors_A": [[3.7587, 0.0, 0.0], [0.0, 11.276, 0.0], [-1.8793, -3.1322, 0.8859]], "atoms_A": [["Co", 2.923, 9.422, 12.018], ["Si", 2.923, 10.049, 14.233], ["Si", 2.923, 11.301, 18.663]]}}, "run_times": ["r²SCAN relaxation between two leads, in our DFT code (112 atoms): 14 s on one H200.", "r²SCAN relaxation of a bicrystal and its third vector, in our DFT code, 4 runs (84 to 252 atoms): 21 to 317 s each on 32 vCPUs (AMD EPYC, AMD EPYC 9755, Intel Xeon).", "r²SCAN relaxation between two leads, in our DFT code, 2 runs (112 to 336 atoms): 101 to 1,653 s each on 32 vCPUs (AMD EPYC).", "r²SCAN transmission in our DFT code, 2 runs (166 to 498 atoms): 141 to 615 s each on one H100.", "PBEsol transmission in our DFT code, 2 runs (166 to 498 atoms): 107 to 617 s each on one H100.", "LAK transmission in our DFT code, 2 runs (166 to 498 atoms): 127 to 2,498 s each on one H100.", "r²SCAN transmission in our DFT code (166 atoms): 601 s on 32 vCPUs (AMD EPYC).", "PBEsol transmission in our DFT code (166 atoms): 868 s on 32 vCPUs (AMD EPYC 9755).", "LAK transmission in our DFT code (166 atoms): 1,229 s on 32 vCPUs (AMD EPYC 9755)."]}